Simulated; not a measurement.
{"formula": "La2Zn6Si3", "space_group": "P-62m", "property": "Bader charges", "method": {"name": "r²SCAN, with Bader's analysis of the density", "program": "our DFT code", "known_error": "In our tests on over 100 crystals, our DFT code's and VASP's mean charges of an element differed by 0.01 e in the median, and by about 0.3 e at most, in perchlorates, where our DFT code's match a calculation with all the electrons."}, "notes": ["Sites are numbered by element in the order of the structure's list, and are given only where an element's atoms differ by 0.05 e or more.", "A Bader charge is not an oxidation state: in a salt it's usually smaller, and in an alloy it also counts how the atoms share the space.", "Our own script averages the atoms' charges, and gives any maximum of the density on a bond between two like atoms of a non-metal or metalloid to those atoms.", "Electrons between the atoms, as in an electride, count as an atom's unless the density has a maximum there."], "values": {"mean_charges_e": {"La": 1.42, "Zn": -0.02, "Si": -0.91}, "charges_of_unlike_sites_e": {"Zn1": -0.11, "Zn2": 0.07}, "mean_basin_volumes_Å3": {"La": 22.0, "Zn": 16.0, "Si": 21.3}}, "structure": {"cell": {"a": 7.572, "c": 4.111}, "sites": [["La", "2c", "1/3", "2/3", 0], ["Zn", "3f", 0.1895, 0, 0], ["Zn", "3g", 0.703, 0, 0.5], ["Si", "3g", 0.3701, 0, 0.5]], "relaxed_in": "r²SCAN", "starting_structure": "a calculated one from the Open Quantum Materials Database"}, "ground_state": {"method": "r²SCAN", "program": "our DFT code", "energy_above_hull_meV_per_atom": 0, "magnetic_order": "none"}, "run_times": {"this_property": ["Our DFT code, r²SCAN single point with Bader charges (11 atoms, 588 k-points): 47 s on 4 vCPUs (AMD EPYC)."]}}